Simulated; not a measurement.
{"material": "amorphous SiO₂/largely crystalline HfO₂ with an oxide layer of 75% Ge and 25% B", "family": "dipole layers between amorphous silica and largely crystalline hafnia", "design": {"dopant": "Ge", "codopant": "B", "share": 25}, "added_cations_1e14_per_cm2": {"B": 1.81, "Ge": 5.44}, "method": "Learned potentials made this structure. NEP89 quenched the two films, and PET-MAD relaxed them, and then, with every mass set to 25 u, melted the middle of the stack at 5000 K, held it at 3200 K for 4.5 ps, cooled it to 1400 K in 9 ps and then to 100 K, and relaxed it. r²SCAN at 500 eV (PAW, Γ point, dipole correction) then relaxed it for up to 12 steps, towards 0.12 eV/Å. Atoms tagged 0 stayed where the potentials put them, and those tagged 2 moved as one body. The undoped stacks' and crystalline oxides' values were calculated beforehand in the DFT code, with the same PAW files. A threshold shift is the vacuum step of a blank, which is the same stack with a layer of HfO₂, less this stack's.", "check_against_measurements": "This method missed its check: for six elements, differences between mean shifts were 0.32 V off, where 0.25 was allowed and predicting no change gives 0.44. That supports a large change's direction, and not its size. The other quantities are unchecked. No measured shift was compared for B. No measured shift was compared for Ge.", "limits": "There is no silicon channel, gate metal or fixed charge, and the layer was put at the interface by hand. The potentials have no explicit long-range electrostatics. PET-MAD's energies favour large dipoles more than r²SCAN's do, so it probably exaggerates differences between layers. The slab's free faces can set its gap. The melt's height is fixed by an assumed volume for each oxide, which the added thickness mostly repeats.", "note": "This is one small glass. Its step scatters from glass to glass by 0.6 to 1.2 V, depending on the layer, so only the mean of many is a prediction. A state's shares are as the DFT code divides it among the atoms, and another division would give other shares.", "zero_of_the_shifts": "The blank only adds HfO₂ to HfO₂, which should shift nothing, yet its vacuum step lies 0.26 ± 0.05 V from that of the stack with no layer, for an unknown cause. So the zero of these shifts is unsure by about that much, and those from the blank were mostly more negative than the measured ones. This layer's mean shift is negative from the blank and positive from the stack with no layer, so the calculation doesn't show which way it moves a threshold.", "threshold_shift_of_all_cells_V": {"mean": -0.161, "standard_error": 0.087, "cells": 124, "mean_from_the_stack_with_no_layer": 0.099}, "r2SCAN": {"vacuum_step_hafnia_less_silica_eV": -1.166, "slab_gap_eV": 4.267, "highest_filled_state_shares": {"O": 0.95, "Si": 0.0, "Hf": 0.04, "Ge": 0.02, "B": 0.0}, "lowest_empty_state_shares": {"O": 0.42, "Si": 0.0, "Hf": 0.56, "Ge": 0.01, "B": 0.0}, "threshold_shift_V": -0.524, "largest_force_left_eV_per_angstrom": 0.062, "dopants": {"B": {"effective_coordination_number": 2.95, "oxygen_bond_angstrom": 1.364, "share_of_its_oxygens_on_Si": 0.17, "share_of_its_oxygens_on_Hf": 0.5}, "Ge": {"effective_coordination_number": 4.09, "oxygen_bond_angstrom": 1.761, "share_of_its_oxygens_on_Si": 0.0, "share_of_its_oxygens_on_Hf": 0.82}}, "Si_O_Si_bridges": 47, "oxygens_on_one_Si": 2, "O_O_bonds": 0}, "structure_from_the_learned_potentials": {"cell_angstrom": [10.5, 10.5, 29.0], "elements": "O O O O O O O O O Si O O Si Si O Si Si Si O O O O O O O Si O O O O O Si O O O O O O O O O O Si Si Si O Si O O O Si O O O Si Si O O Si Si Si O Si O Si Si O O Si O Si Si O Hf O O O O O O O Hf Hf O O O Hf Hf O Hf O O O Hf Hf O Hf O O O Hf O O O O O O Hf O O O O Hf O O Hf O Hf Hf O O O O Hf O Hf O O O O O Hf O Hf Hf O Hf Hf O Hf O Hf O O O O Ge O Ge Ge O B O O Ge Ge O O O O Ge O O O O B O", "tags": "10010001001010111010110111011000110111100011001000000010111011111011000022212112122111212112221111111212121121222111112212211211122222122122212211111111111111111111111", "positions_angstrom": [[1.595, 1.308, 10.434], [7.977, 2.748, 6.874], [0.426, 9.484, 7.456], [2.727, 10.113, 12.097], [2.584, 2.646, 5.746], [4.185, 0.449, 6.207], [9.515, 9.741, 5.269], [1.635, 5.651, 9.903], [2.039, 4.202, 7.773], [7.746, 1.691, 8.069], [0.205, 10.231, 12.164], [6.371, 1.012, 7.612], [2.491, 0.507, 9.342], [0.568, 9.525, 5.83], [6.203, 4.034, 12.562], [5.27, 4.986, 9.699], [1.458, 6.024, 11.463], [9.56, 9.828, 8.244], [6.52, 10.15, 10.166], [1.297, 8.131, 5.332], [8.513, 6.278, 10.064], [4.094, 0.599, 9.646], [8.597, 4.931, 5.632], [8.788, 8.361, 11.796], [7.491, 2.083, 9.637], [2.318, 3.38, 13.173], [0.085, 3.268, 6.244], [6.865, 9.285, 19.973], [5.623, 5.991, 10.978], [8.351, 9.051, 7.488], [9.152, 0.88, 8.074], [5.559, 10.349, 6.865], [3.799, 2.868, 12.738], [10.402, 6.215, 11.823], [2.138, 6.81, 7.508], [2.151, 9.41, 9.664], [9.741, 9.523, 9.792], [5.95, 1.626, 11.788], [1.983, 4.769, 12.374], [9.245, 4.48, 8.216], [2.243, 1.184, 7.899], [7.773, 6.522, 7.583], [8.913, 6.764, 11.554], [2.847, 8.84, 11.059], [9.147, 3.828, 6.708], [1.614, 5.299, 5.45], [5.146, 3.021, 11.87], [8.038, 7.598, 5.247], [1.598, 0.23, 5.497], [6.657, 4.666, 8.843], [1.607, 3.85, 6.254], [4.051, 5.562, 8.766], [10.165, 6.702, 6.612], [6.602, 9.758, 5.726], [7.076, 1.027, 10.808], [1.216, 6.734, 6.173], [1.413, 2.048, 12.868], [2.181, 3.693, 14.789], [5.053, 9.77, 9.64], [2.69, 1.112, 6.329], [6.279, 5.639, 12.445], [2.243, 7.455, 11.652], [9.379, 9.786, 11.342], [4.408, 8.65, 10.627], [1.505, 0.706, 11.96], [8.066, 5.465, 8.764], [4.767, 3.598, 10.392], [8.386, 0.535, 11.606], [8.619, 6.443, 6.211], [5.19, 9.317, 8.097], [2.451, 5.576, 8.521], [8.099, 9.102, 5.876], [5.554, 3.939, 21.936], [4.084, 7.44, 23.323], [2.788, 2.192, 23.698], [5.589, 8.104, 17.653], [5.231, 9.189, 23.749], [10.194, 3.371, 18.043], [6.747, 9.937, 15.591], [8.083, 3.941, 21.746], [4.258, 8.883, 15.019], [6.67, 5.689, 22.227], [1.42, 2.192, 22.223], [4.148, 2.328, 19.817], [9.568, 5.524, 19.868], [1.642, 9.38, 20.059], [1.421, 9.191, 22.221], [0.581, 3.93, 16.273], [10.482, 2.189, 23.75], [3.108, 0.478, 19.666], [6.837, 5.826, 20.116], [2.789, 9.194, 23.696], [2.787, 5.695, 23.697], [4.084, 0.439, 23.326], [8.605, 3.845, 19.687], [1.654, 2.395, 20.052], [3.055, 4.076, 19.429], [7.767, 7.314, 15.186], [10.136, 5.608, 15.895], [2.246, 3.718, 17.453], [5.807, 2.296, 18.579], [2.834, 7.441, 21.739], [4.838, 0.36, 18.468], [5.229, 5.688, 23.749], [1.756, 0.821, 18.205], [8.038, 5.692, 23.702], [7.026, 2.108, 20.157], [6.02, 5.696, 18.201], [0.304, 3.942, 21.937], [7.762, 6.717, 17.911], [0.305, 7.442, 21.936], [10.482, 9.191, 23.749], [9.335, 7.441, 23.329], [10.486, 2.283, 15.402], [9.553, 2.033, 20.068], [5.978, 8.118, 15.645], [9.436, 0.218, 14.677], [0.672, 9.304, 18.176], [4.083, 3.938, 23.327], [8.084, 0.441, 21.744], [9.396, 8.993, 19.456], [8.04, 2.193, 23.704], [8.085, 7.44, 21.744], [3.8, 3.029, 16.122], [1.838, 5.543, 20.157], [6.671, 2.191, 22.229], [4.049, 8.97, 19.871], [9.892, 0.538, 18.138], [1.07, 7.386, 18.471], [2.834, 0.441, 21.74], [5.556, 0.441, 21.937], [9.336, 0.439, 23.327], [0.305, 0.441, 21.933], [1.419, 5.692, 22.223], [2.645, 7.333, 19.61], [5.23, 2.19, 23.753], [6.672, 9.19, 22.226], [8.421, 0.322, 19.588], [5.558, 7.44, 21.936], [9.334, 3.94, 23.33], [8.04, 9.193, 23.702], [8.532, 7.137, 19.648], [2.831, 3.941, 21.742], [10.481, 5.691, 23.751], [10.258, 7.856, 14.079], [3.382, 1.147, 15.775], [0.071, 9.415, 14.801], [4.656, 3.9, 17.907], [0.4, 1.907, 18.81], [5.463, 9.266, 18.914], [5.544, 6.247, 13.807], [9.417, 1.503, 15.162], [8.173, 2.026, 15.428], [4.788, 4.218, 14.886], [6.997, 1.001, 16.183], [9.424, 7.14, 15.509], [5.446, 6.097, 16.151], [1.666, 9.979, 14.628], [7.165, 3.936, 18.279], [7.309, 0.824, 17.947], [3.056, 9.928, 15.722], [2.52, 9.156, 17.194], [10.098, 8.639, 16.426], [5.681, 2.111, 16.474], [7.82, 6.097, 12.536], [5.252, 5.454, 14.95], [4.121, 5.995, 19.11]]}, "structure_after_r2SCAN": {"cell_angstrom": [10.5, 10.5, 29.0], "elements": "O O O O O O O O O Si O O Si Si O Si Si Si O O O O O O O Si O O O O O Si O O O O O O O O O O Si Si Si O Si O O O Si O O O Si Si O O Si Si Si O Si O Si Si O O Si O Si Si O Hf O O O O O O O Hf Hf O O O Hf Hf O Hf O O O Hf Hf O Hf O O O Hf O O O O O O Hf O O O O Hf O O Hf O Hf Hf O O O O Hf O Hf O O O O O Hf O Hf Hf O Hf Hf O Hf O Hf O O O O Ge O Ge Ge O B O O Ge Ge O O O O Ge O O O O B O", "tags": "10010001001010111010110111011000110111100011001000000010111011111011000022212112122111212112221111111212121121222111112212211211122222122122212211111111111111111111111", "positions_angstrom": [[1.625, 1.326, 10.431], [7.977, 2.748, 6.874], [0.426, 9.484, 7.456], [2.753, 10.134, 12.086], [2.584, 2.646, 5.746], [4.185, 0.449, 6.207], [9.515, 9.741, 5.269], [1.646, 5.664, 9.902], [2.039, 4.202, 7.773], [7.746, 1.691, 8.069], [0.234, 10.261, 12.152], [6.371, 1.012, 7.612], [2.508, 0.515, 9.341], [0.568, 9.525, 5.83], [6.243, 4.049, 12.535], [5.272, 4.992, 9.694], [1.486, 6.037, 11.463], [9.56, 9.828, 8.244], [6.539, 10.156, 10.156], [1.297, 8.131, 5.332], [8.54, 6.295, 10.043], [4.113, 0.61, 9.637], [8.597, 4.931, 5.632], [8.818, 8.368, 11.786], [7.5, 2.088, 9.636], [2.366, 3.403, 13.171], [0.085, 3.268, 6.244], [6.967, 9.329, 19.944], [5.632, 5.999, 10.964], [8.351, 9.051, 7.488], [9.152, 0.88, 8.074], [5.559, 10.349, 6.865], [3.846, 2.886, 12.746], [10.428, 6.22, 11.815], [2.138, 6.81, 7.508], [2.172, 9.421, 9.664], [9.761, 9.531, 9.79], [5.971, 1.631, 11.781], [2.023, 4.787, 12.367], [9.245, 4.48, 8.216], [2.243, 1.184, 7.899], [7.773, 6.522, 7.583], [8.945, 6.774, 11.535], [2.867, 8.853, 11.06], [9.147, 3.828, 6.708], [1.614, 5.299, 5.45], [5.18, 3.032, 11.861], [8.038, 7.598, 5.247], [1.598, 0.23, 5.497], [6.657, 4.666, 8.843], [1.607, 3.85, 6.254], [4.051, 5.562, 8.766], [10.165, 6.702, 6.612], [6.602, 9.758, 5.726], [7.097, 1.027, 10.806], [1.216, 6.734, 6.173], [1.456, 2.077, 12.86], [2.263, 3.738, 14.776], [5.068, 9.78, 9.638], [2.69, 1.112, 6.329], [6.313, 5.655, 12.421], [2.27, 7.466, 11.651], [9.408, 9.797, 11.342], [4.428, 8.663, 10.63], [1.537, 0.733, 11.958], [8.066, 5.465, 8.764], [4.78, 3.602, 10.388], [8.403, 0.533, 11.606], [8.619, 6.443, 6.211], [5.19, 9.317, 8.097], [2.451, 5.576, 8.521], [8.099, 9.102, 5.876], [5.666, 3.98, 21.909], [4.196, 7.48, 23.297], [2.9, 2.233, 23.672], [5.694, 8.166, 17.605], [5.342, 9.23, 23.722], [10.294, 3.422, 18.026], [6.867, 9.988, 15.585], [8.195, 3.982, 21.719], [4.368, 8.935, 14.977], [6.782, 5.73, 22.2], [1.531, 2.233, 22.197], [4.251, 2.367, 19.788], [9.664, 5.56, 19.844], [1.75, 9.417, 20.025], [1.533, 9.232, 22.194], [0.675, 3.993, 16.266], [10.594, 2.23, 23.723], [3.219, 0.514, 19.638], [6.929, 5.893, 20.083], [2.901, 9.235, 23.669], [2.899, 5.736, 23.67], [4.196, 0.48, 23.299], [8.717, 3.875, 19.664], [1.755, 2.453, 20.026], [3.156, 4.12, 19.399], [7.87, 7.358, 15.139], [10.244, 5.668, 15.844], [2.348, 3.766, 17.428], [5.914, 2.346, 18.564], [2.946, 7.482, 21.712], [4.956, 0.407, 18.458], [5.34, 5.729, 23.722], [1.868, 0.878, 18.184], [8.15, 5.733, 23.676], [7.142, 2.154, 20.13], [6.13, 5.738, 18.169], [0.416, 3.983, 21.91], [7.872, 6.766, 17.874], [0.417, 7.482, 21.909], [10.594, 9.232, 23.722], [9.446, 7.482, 23.302], [10.586, 2.339, 15.414], [9.669, 2.069, 20.06], [6.091, 8.177, 15.607], [9.545, 0.282, 14.653], [0.779, 9.349, 18.146], [4.194, 3.979, 23.3], [8.196, 0.482, 21.718], [9.506, 9.032, 19.433], [8.152, 2.234, 23.677], [8.197, 7.481, 21.718], [3.898, 3.068, 16.11], [1.954, 5.586, 20.126], [6.783, 2.232, 22.202], [4.157, 9.011, 19.843], [9.995, 0.583, 18.111], [1.172, 7.432, 18.435], [2.945, 0.482, 21.713], [5.668, 0.482, 21.91], [9.448, 0.48, 23.301], [0.417, 0.482, 21.906], [1.531, 5.733, 22.196], [2.75, 7.374, 19.576], [5.342, 2.231, 23.727], [6.784, 9.231, 22.199], [8.533, 0.358, 19.563], [5.67, 7.481, 21.909], [9.446, 3.981, 23.304], [8.151, 9.234, 23.675], [8.636, 7.177, 19.617], [2.943, 3.982, 21.715], [10.593, 5.732, 23.724], [10.344, 7.923, 14.04], [3.484, 1.193, 15.725], [0.171, 9.472, 14.777], [4.761, 3.945, 17.886], [0.502, 1.949, 18.79], [5.568, 9.308, 18.879], [5.596, 6.292, 13.772], [9.52, 1.563, 15.151], [8.27, 2.083, 15.403], [4.861, 4.276, 14.874], [7.104, 1.056, 16.169], [9.525, 7.199, 15.472], [5.558, 6.15, 16.123], [1.768, 10.025, 14.608], [7.27, 3.984, 18.265], [7.423, 0.886, 17.926], [3.169, 9.975, 15.694], [2.633, 9.216, 17.172], [10.195, 8.689, 16.396], [5.784, 2.165, 16.454], [7.856, 6.092, 12.506], [5.328, 5.511, 14.931], [4.224, 6.046, 19.064]]}, "run_times": ["melt and quench of 2 cells with the learned potential PET-MAD, 64 runs (167 atoms): 2,628 to 5,734 s each on 4 vCPUs (AMD EPYC, Intel Xeon).", "r²SCAN relaxation, 127 runs (167 atoms): 89 to 947 s each on 16 vCPUs (AMD EPYC, Intel Xeon).", "HSE06 single point, 4 runs (167 atoms): 550 to 1,149 s each on 16 vCPUs (AMD EPYC, Intel Xeon)."]}